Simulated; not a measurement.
{"step": "CHCHO* → C2H2* + O*", "face": "Cu(111)", "about": "Part of a network of reactions for the thermal atomic layer deposition of Cu on itself. The slab was cut from the crystal at rev-vdW-DF2's lattice (a = 3.608 Å), and is 6.2 Å thick, with its lowest 50% of atoms held. In rev-vdW-DF2's tests of this slab with Cl, CO and an adatom, a finer k-mesh than the energies' moved an energy of adsorption by up to 0.02 eV (1.4%), a wider cell (where the site was the same) by 0.03 eV (2.2%), and more held layers by 0.04 eV (3.0%), where the percentages are of those energies' mean size.", "method": "Plane-wave PAW DFT in our DFT code. rev-vdW-DF2 made the structures and vibrations, from starts that learned potentials proposed, and r²SCAN+rVV10, optB88-vdW and RPBE are single points on those structures. optB88-vdW is close kin to rev-vdW-DF2, so their agreement shows little, and RPBE has no dispersion, so it binds large fragments too weakly. A star marks what is adsorbed. Each fragment is alone in its cell on a clean face, where a film that grows is crowded and rough. Energies are electronic, with no zero-point energy unless they say so. The slab is Cu64, with its lowest 32 atoms held, in a cell of 0.90 nm² by 22.5 Å, with a dipole correction. Its k-mesh is 2×2 shifted for structures and 4×4 shifted for energies, which are extrapolated from a Gaussian smearing of 0.2 eV. Each energy had a search for lower electronic states. rev-vdW-DF2's also tested for a magnet, and the other methods have spin only where it found one. Wavenumbers are with the slab held still, so by the reduced mass the stretch of a bond to one of its atoms is too low, by up to about half where that atom is much the lighter. Reactants and products are each at their lowest found, and apart, from runs that aren't among those timed here. Atoms count as bonded within 1.22 times the sum of their covalent radii plus 0.1 Å, and hollows of different stacking aren't told apart.", "search": "The learned potential PET-MAD began 18 scans and 40 guesses with the bonds half made, and refined the lowest, which it also tried at 24 other places. Another learned potential climbed from 32 copies of the lowest tops. DFT tried 3 of the lowest paths, and a lower one may exist. Moves between sites and conformers are taken to be faster than the step. One calculator jumped between all these structures, which is the likely cause of any warning on its trajectory's energy.", "known_errors": ["Against 15 barriers of small molecules on Ru, Rh, Ir and NiAl, derived from measurements (three are those of functionals that match molecular beams, one of them RPBE), the mean absolute error was 0.41 eV (46% of the mean size) in rev-vdW-DF2, 0.50 (55%) in r²SCAN+rVV10, 0.35 (39%) in optB88-vdW and 0.16 (18%) in RPBE. On average rev-vdW-DF2 put the 7 from the gas 0.56 eV (77%) too low, the 5 splittings on the surface 0.29 eV (31%) too low and the 3 recombinations 0.28 eV (22%) too high. In rev-vdW-DF2, 29 differences between them of over 0.2 eV (0.87 on average) were 58% off, and 86% had the right sign. So rev-vdW-DF2 missed our pass mark (0.2 eV and 25%, with differences under 50% off and 85% right in sign). RPBE met it. Trends between faces are barely tested. No measured case had a halogen, a precursor or a large ligand, or was on Mo or a silicide.", "A random 162 steps were searched again on PET-MAD alone, about three times as hard and from another seed. In rev-vdW-DF2 its top was over 0.1 eV lower (about 14% of a typical barrier) in 24, and that much higher in 11. Only 10 of the lower ones were converged saddles that lead to the products, and those were at most 0.5 eV lower.", "As a test of the program alone, VASP made r²SCAN+rVV10 single points on the same structures for 1099 steps of smaller fragments without spin. Its barriers differed from our DFT code's by a mean 0.004 eV (0.6% of their mean size), and by at most 0.03."], "outcome": "The top is a saddle that was converged on DFT's forces, with a negative curvature along its mode. DFT relaxations from its two sides gave the structures before and after it. Those could stop at 0.05 eV/Å, so either may be a shelf and no true minimum.", "top_above_the_reactants_eV": {"rev-vdW-DF2": 1.66, "r²SCAN+rVV10": 1.64, "optB88-vdW": 1.66, "RPBE": 1.86, "range": "0.22 eV, 13% of their mean size (0.02 eV without RPBE)"}, "reaction_energy_eV": {"rev-vdW-DF2": 0.56, "r²SCAN+rVV10": 0.3, "optB88-vdW": 0.61, "RPBE": 0.78, "range": "0.48 eV, 85% of their mean size (0.31 eV without RPBE)", "signs": "agree"}, "rates": {"about": "By transition-state theory, at kT/h over the highest in free energy of the top and the two sides, with no tunnelling, diffusion or count of equivalent paths. Where two fragments meet, a constant is per site, and is to be multiplied by both coverages. The adsorbate's atoms vibrate harmonically on a rigid slab, with imaginary modes and those under 50 cm⁻¹ raised to that, which understates the entropy of what is loosely bound.", "°C": [200, 300, 400], "forward": {"rev-vdW-DF2_zero_point_change_to_the_top_eV": -0.08, "rev-vdW-DF2_prefactor_over_the_top_at_300_°C_per_s": "2.4e+12", "log10_rate_constant_per_s": {"rev-vdW-DF2": [-4.4, -1.5, 0.7], "r²SCAN+rVV10": [-4.3, -1.3, 0.8], "optB88-vdW": [-4.5, -1.5, 0.6], "RPBE": [-6.6, -3.3, -0.9], "range": [2.3, 2.0, 1.7], "range_without_RPBE": [0.2, 0.2, 0.2]}}, "backward": {"rev-vdW-DF2_zero_point_change_to_the_top_eV": -0.03, "rev-vdW-DF2_prefactor_over_the_top_at_300_°C_per_s": "1.0e+13", "log10_rate_constant_per_s": {"rev-vdW-DF2": [1.6, 3.6, 5.1], "r²SCAN+rVV10": [-1.0, 1.5, 3.2], "optB88-vdW": [2.1, 4.0, 5.4], "RPBE": [1.7, 3.7, 5.1], "range": [3.1, 2.5, 2.2], "range_without_RPBE": [3.1, 2.5, 2.2]}}}, "in_rev-vdW-DF2": {"apart": {"CHCHO*": "C to 3 Cu; O to 1 Cu", "C2H2*": "C to 3 Cu (×2)", "O*": "O to 3 Cu"}, "along_the_path": {"before": {"eV_against_the_top_on_the_structures_mesh": -1.72, "parting_C3–O5_Å": 1.28, "bonded": "C to 3 Cu; O to 1 Cu"}, "top": {"eV_against_the_top_on_the_structures_mesh": 0.0, "parting_C3–O5_Å": 1.95, "bonded": "C to 2 Cu; C to 1 Cu; O to 3 Cu"}, "after": {"eV_against_the_top_on_the_structures_mesh": -0.89, "parting_C3–O5_Å": 2.93, "bonded": "C to 3 Cu (×2); O to 3 Cu"}}, "at_the_top": {"bonds_to_the_slab_Å": {"C1–Cu(s)": [1.98, 2.15], "C3–Cu(s)": [1.98], "O5–Cu(s)": [1.93, 1.96, 2.01]}, "own_bonds_Å": {"C1–H2": 1.1, "C1–C3": 1.34, "C3–H4": 1.09}, "bader_charge_e": -1.08, "bader_charges_e": {"C1": -0.28, "H2": 0.08, "C3": -0.11, "H4": 0.11, "O5": -0.88}, "work_function_eV": {"clean": 5.02, "with_it": 4.72}, "d_band_centre_of_the_bonded_atoms_when_clean_eV": -2.44, "largest_move_of_a_slab_atom_Å": 0.17, "wavenumbers_cm-1": "430i 172 226 295 369 376 392 500 625 757 903 1023 1350 3023 3108", "structure_Å": "C1 0.00 0.00 1.68; H2 -0.70 -0.25 2.48; C3 0.98 0.90 1.83; H4 1.33 1.54 2.64; O5 2.76 0.38 1.24; Cu(s) -0.91 1.18 0.13; Cu(s) 0.29 -1.13 0.07; Cu(s) 1.60 1.36 0.00; Cu(s) 2.89 -1.12 0.03; Cu(s) 4.20 1.22 0.12"}}, "run_times": ["a search for a fragment's poses with the learned potential PET-MAD (69 atoms): 407 s on 16 vCPUs (Intel Xeon).", "a search for a step's saddles with the learned potential PET-MAD (69 atoms): 486 s on 16 vCPUs (AMD EPYC).", "rev-vdW-DF2 search for a saddle and its ends in our DFT code, with the learned potential PET-MAD choosing the steps (69 atoms): 590 s on 16 vCPUs (AMD EPYC).", "rev-vdW-DF2 relaxation of a slab in our DFT code (64 atoms): 33 s on 16 vCPUs (AMD EPYC).", "rev-vdW-DF2 single point on a slab in our DFT code, with a search for lower electronic states, 3 runs (64 to 69 atoms): 61 to 734 s each on 16 vCPUs (AMD EPYC, Intel Xeon).", "r²SCAN+rVV10 single point on a slab in our DFT code, with a search for lower electronic states, 2 runs (64 to 69 atoms): 156 to 236 s each on 16 vCPUs (AMD EPYC).", "optB88-vdW single point on a slab in our DFT code, with a search for lower electronic states, 2 runs (64 to 69 atoms): 51 to 128 s each on 16 vCPUs (AMD EPYC, Intel Xeon).", "RPBE single point on a slab in our DFT code, with a search for lower electronic states, 2 runs (64 to 69 atoms): 42 to 62 s each on 16 vCPUs (AMD EPYC).", "searches for saddles and their ends with a learned potential, and not DFT (69 atoms): 20 s on one shared H100.", "rev-vdW-DF2 force constants of an adsorbate by finite differences in our DFT code (69 atoms): 537 s on 16 vCPUs (AMD EPYC)."]}